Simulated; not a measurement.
{"property": "adsorption energy", "adsorbate": "Ru(chd)(CO)3", "adsorbate_name": "tricarbonyl(1,3-cyclohexadiene)ruthenium", "adsorbate_formula": "C9H8O3Ru", "surface": "amorphous SiO₂ with 4.1 OH per nm²", "series": ["Adsorption of compounds of Ru on amorphous SiO₂ with 4.1 OH per nm², changing the ligands", "Adsorption of Ru(chd)(CO)3 on hydroxylated amorphous oxides, changing the oxide", "Adsorption of Ru(chd)(CO)3 on the metals, nitrides and oxides that meet in selective deposition, changing the surface", "Adsorption of Ru(chd)(CO)3 on amorphous SiO₂, changing how the surface is ended"], "definition": "The energy of the slab with one adsorbate, less those of the relaxed clean slab and the free adsorbate, so that a negative one means binding. It has no zero-point, thermal or spin–orbit term.", "method": "Plane-wave PAW DFT, with a dipole correction and Gaussian smearing of 0.01 eV, extrapolated to none. r²SCAN+rVV10 relaxed the slabs at a cutoff of 570 eV with the Γ point. rev-vdW-DF2, RPBE-D3, HSE06-D3 and ωB97M-V are self-consistent single points on those structures, at 510 eV (570 for ωB97M-V). D3 is the dftd3 library's, with zero damping for RPBE and Becke–Johnson damping for HSE06. The free adsorbate is in a box, at Γ, relaxed from a conformer that the learned potential OrbMol chose. The DFT code's cutoffs are the middle of a smooth edge, and its single points have its search for lower electronic states. The slab's runs have no spin, and that with the adsorbate was tested for a magnetic state.", "slab": "The slab was cut from a glass that the learned potential PET-MAD-S 1.6 quenched from the melt, and that r²SCAN+rVV10 relaxed to zero stress. Its lower part is held, and the cut bonds there are capped with H or OH. That potential chose which silanols to condense, and annealed the top, and r²SCAN+rVV10 then chose among several forms. Its cell has 60 O, 29 Si and 12 H, and one adsorbate on one side, which is 0.69 per nm².", "search": "The learned potential PET-MAD with D3 and another learned potential proposed poses from 240 starts and 48 further moves. DFT took a few steps in 14 trials, and went on to relax 4. The search was for the whole molecule, and didn't look for its reactions, whose products may lie much lower. A further search with PET-MAD, from 80 more starts, let the molecule's ligands slip on its metal, and DFT's trials include its best whole poses. Starts were put in contact, so a barrier may lie between the gas and a structure here.", "known_errors": "Against 14 measured energies of small molecules on hydroxylated silica, r²SCAN+rVV10 failed our check. It missed them by 0.51 eV on average (95% of their mean), mostly binding too strongly, and changes between like cases by 0.30 eV (326%). The other methods' errors in the energies were 83% in rev-vdW-DF2, 78% in RPBE-D3, 101% in HSE06-D3 and 93% in ωB97M-V. All but one of those cases set a powder against the best site of a small patch of glass, which has deep hollows and strained Si. They leave out additions across a Si–O bond, by a rule made after the first results. On quartz, the one crystal, r²SCAN+rVV10's error was 5%. None of those adsorbates had Ru. In 76 adsorptions of molecules on silicon and, less often, its oxide and nitride, mostly weak ones, the mean differences from our values corrected to CCSD(T) were 8% (0.05 eV) for r²SCAN+rVV10, 10% for rev-vdW-DF2, 12% for ωB97M-V, 15% for RPBE-D3 and 17% for HSE06-D3. In 70 random cases, two searches that were at least as thorough as this one differed by over 0.05 eV in five (by up to 1.2 eV, or about 50%), and in a sixth only one of them found a minimum with the molecule whole. So a lower structure is missed in a few per cent or more. In 25 cases, 1.3 to 2 times the area moved the energy by 0.02 eV on average (1%), and 0.19 at most. In 27 cases on nine crystalline faces, a slab half as thick again moved it by 0.01 eV on average (1%) and 0.08 at most, but on rutile TiO₂(110) the thickness moved it by up to 0.3 eV (12%). ", "notes": ["This is one patch of 1.5 nm² of one glass, whose sites differ from each other and from other patches'. It has strained small rings, and hollows about 5 Å deep.", "The energies here count from a higher, metastable form."], "adsorption_energy_eV": {"r²SCAN+rVV10": -0.96, "rev-vdW-DF2": -0.8, "RPBE-D3": -0.79, "HSE06-D3": -1.04, "ωB97M-V": -0.96}, "agreement": "The 5 functionals agree on the sign. They span 0.25 eV, or 26% of r²SCAN+rVV10's value.", "log10_of_the_desorption_rate_per_s": {"about": "Only an estimate, which takes the binding energy for the barrier. Its prefactor of 1e16 per second is assumed, and could be off by two or three powers of ten. Each 0.1 eV of error in the energy is about another, and r²SCAN+rVV10 mostly binds too strongly, so the true rate is probably higher, and may lie outside the range. A reaction may come first.", "150 °C": {"r²SCAN+rVV10": 5, "range_over_the_functionals": [4, 7]}, "300 °C": {"r²SCAN+rVV10": 8, "range_over_the_functionals": [7, 9]}}, "in_r²SCAN+rVV10": {"geometry": {"about": "A bond here is a distance within 0.4 Å of the sum of two covalent radii, or 0.3 Å with H.", "binding": "No atom of it is within bonding distance of the surface. It accepts 2 hydrogen bonds.", "hydrogen_bonds_ang": [{"surface O–H···O": 1.79}, {"surface O–H···O": 1.99}], "height_of_its_lowest_O_over_the_outermost_O_ang": -2.93, "its_most_changed_bonds_free_and_adsorbed_ang": {"Ru–C": [[1.907, 1.858], [1.914, 1.93], [1.914, 1.923], [2.194, 2.203]], "C–O": [[1.146, 1.167], [1.146, 1.142], [1.146, 1.145]]}, "largest_move_in_the_slab_but_for_H_ang": {"O": 0.29}, "shortest_distance_to_its_periodic_images_ang": 5.4}, "parts_of_the_energy_eV": {"straining_the_slab": 0.16, "straining_the_adsorbate": 0.06, "between_its_periodic_images_without_the_slab": -0.01, "joining_the_two_in_those_shapes": -1.17}, "rVV10's_term_within_the_whole_eV": -0.65, "bader_charges_e": {"net_on_the_adsorbate's_atoms": 0.03, "at_its_closest_bonds_before_and_after": {"surface H (which had bonds to 1 O)": [0.62, 0.65], "adsorbate O (which had bonds to 1 C)": [-1.19, -1.26]}}, "dipole_of_the_free_adsorbate_debye": 3.11, "shift_of_the_vacuum_level_on_adsorption_eV": -0.22, "other_relaxed_structures": [{"binding": "No atom of it is within bonding distance of the surface, and it has no ordinary hydrogen bond.", "energy_from_the_same_zero_eV": -0.8}], "structure": {"about": "In Å, from the slab's nearest atom, with z along the outward normal.", "cell_ang": [[12.048, 0.0, 0.0], [-0.184, 12.041, 0.0], [0.0, 0.0, 32.0]], "adsorbate": ["Ru 4.00 -1.33 0.28", "C 3.21 1.53 1.15", "C 3.12 0.70 2.44", "C 3.99 -0.53 2.36", "C 5.31 -0.43 1.80", "C 5.39 0.34 0.62", "C 4.15 0.89 0.16", "H 3.57 2.54 1.37", "H 2.23 1.64 0.70", "H 3.44 1.30 3.31", "H 2.09 0.41 2.64", "H 3.87 -1.24 3.17", "H 6.16 -0.99 2.16", "H 6.31 0.40 0.06", "H 4.17 1.34 -0.83", "C 2.15 -1.47 0.10", "O 0.99 -1.49 0.05", "C 4.37 -3.13 0.89", "O 4.54 -4.15 1.36", "C 4.49 -1.63 -1.55", "O 4.74 -1.76 -2.66"], "nearest_atoms_of_the_slab": ["H 0.00 0.00 0.00", "H -0.05 -3.19 0.12", "H 8.07 -1.04 0.12", "O 8.73 0.45 -0.27", "O 2.33 2.43 -2.16", "O 0.48 3.11 -0.50", "O 7.44 2.71 -0.57", "O 7.84 -1.98 0.27", "O -0.64 0.72 -0.01", "O 2.27 -2.81 -3.69", "O 7.59 -1.97 -2.36", "O -0.34 -4.05 -0.19", "Si 8.59 1.78 -1.20", "O 6.65 -3.99 -0.95", "O 5.13 -6.05 -0.98", "Si 1.55 3.75 -1.55", "O 2.04 -0.15 -3.25", "O 6.89 -2.10 -5.09", "Si -0.52 1.95 -1.07", "H 9.65 0.33 0.04", "O 4.75 -0.97 -5.93", "O 2.66 4.78 -1.02", "Si 1.65 -1.41 -4.24", "Si 1.53 1.40 -3.14", "O -0.96 -2.92 -2.51", "H 7.37 3.65 -0.78", "Si 7.99 -2.29 -3.90", "O 8.29 1.33 -2.74"]}}, "orbital_levels_from_the_vacuum_eV": {"about": "A thin slab's edges differ from a thick crystal's, and may be those of either face. An empty level within 1.2 eV of the vacuum is left out.", "r²SCAN+rVV10": {"clean_slab_over_the_whole_zone": {"highest_filled": -8.15, "lowest_empty": -1.94}, "free_adsorbate": {"highest_filled": -5.76, "lowest_empty": -1.55}, "with_the_adsorbate_on_the_mesh": {"highest_filled": -5.84, "lowest_empty": -1.96, "shares_of_those_on_the_adsorbate": [0.98, 0.95]}}, "HSE06": {"clean_slab_over_the_whole_zone": {"highest_filled": -9.09, "lowest_empty": -1.75}, "free_adsorbate": {"highest_filled": -6.18}, "with_the_adsorbate_on_the_mesh": {"highest_filled": -6.24, "lowest_empty": -1.55, "shares_of_those_on_the_adsorbate": [0.98, 0.92]}}}, "runs_below": "They are those on the slab with its adsorbate, and any that ran out of memory. The references' had like inputs, and are left out with their warnings. The first steps were stopped after six on purpose, which the DFT code can call a failure.", "run_times": ["relaxations with a learned potential, and not DFT (122 atoms): 51 s on one shared H100.", "search for poses with the learned potential PET-MAD-S 1.6.0 and D3, 2 runs (122 atoms): 1,649 to 1,747 s each on 16 vCPUs (AMD EPYC).", "r²SCAN+rVV10 first steps from several poses in the DFT code, 4 runs (122 atoms): 184 to 447 s each on 8 vCPUs (AMD EPYC).", "r²SCAN+rVV10 relaxation, 5 runs (122 atoms): 139 to 337 s each on 8 vCPUs (AMD EPYC).", "r²SCAN+rVV10 single point, 3 runs (122 atoms): 184 to 328 s each on 8 vCPUs (AMD EPYC).", "rev-vdW-DF2 and RPBE single points (122 atoms): 45 s on 8 vCPUs (AMD EPYC).", "HSE06 single point (122 atoms): 14 s on one H200.", "ωB97M-V single point (122 atoms): 24 s on one H100."]}